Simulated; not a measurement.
{"formula": "Ba3Sr3Ca", "space_group": "P6_3/m", "property": "orbital make-up of the electronic states", "method": {"name": "r²SCAN, with Löwdin's projections of the states", "program": "our DFT code", "known_error": "In our tests on 61 crystals, our DFT code and VASP agreed within 0.05 eV on a centre and 1 point on a share nine times in ten, but another choice of orbitals often changes a share by 10 to 60% of itself, and typically moves a centre by 0.1 eV, or by 0.3 for an early metal's d and 0.7 for a metal's p."}, "notes": ["Our DFT code projects the states on free atoms' orbitals, made orthogonal by Löwdin's method, and our own script averages over energy, so counts and shares are approximate."], "caution": "The crystal's structure or ground state is in some doubt; see the notes after the results.", "values": {"filled_shells": null, "shares_at_the_fermi_level_percent": null}, "structure": {"cell": {"a": 11.593, "c": 7.002}, "sites": [["Ba", "6h", 0.0583, 0.2502, 0.25], ["Sr", "6h", 0.4867, 0.3871, 0.25], ["Ca", "2c", "1/3", "2/3", 0.25]], "relaxed_in": "r²SCAN", "starting_structure": "a calculated one from the Alexandria database"}, "ground_state": {"method": "r²SCAN", "program": "our DFT code", "energy_above_hull_meV_per_atom": 0, "magnetic_order": "ferromagnetic", "kind_of_order_is_decided_in_this_method": false}, "notes_on_the_results": {"notes": ["A run for this analysis departs from the ground state's: the energy differs by over 25 meV per atom. So one of the two isn't converged, or they are in different states. For that reason its figures, which follow, don't count as the crystal's values. Filled states per atom, of the shells that this analysis covers, with their centre, and in brackets their mean energies around the 10% and the 90% mark: Ba 5p, 6.0 electrons at −14.65 eV (−14.81 to −14.54). Energies are from the Fermi level, and states are counted down to −17 eV. A shell may have gaps between its marks, and a little weight in a distant band can pull either one far out.", "A run for this analysis departs from the ground state's: the energy differs by over 25 meV per atom. So one of the two isn't converged, or they are in different states. For that reason its figures, which follow, don't count as the crystal's values. States at the Fermi level, per eV and per atom of each element: Ba 5d 0.404, Sr 4d 0.274 and Ca 3d 0.163. So the states there are 47% Ba 5d, 32% Sr 4d, 6% Ca 3d and 14% in other orbitals. The d shells of Ba, Sr and Ca are wide enough to take in part of their neighbours' states, so their shares can be too high. All the states, of both spins, per eV and atom: 0.365 at the Fermi level. Below it they average 1.183 over 0.3 eV and 0.949 over 1.5 eV, and above it 1.749 and 1.727. Averaged over about 0.1 eV, the curve that gives those means has 1.039 at its own Fermi level, so the figures at the Fermi level depend much on how the states are smeared and sampled. Within 1.5 eV of the Fermi level, and averaged over about 0.1 eV, that density is highest (2.26) at +0.35 eV. It is lowest (0.53) at the lower end of that range.", "The remaining notes are on the crystal's structure and ground state.", "DFT often gives a metal weak moments that the real one lacks, so this one's may not be real."]}, "run_times": {"this_property": ["Our DFT code, r²SCAN single point with density of states, 8 runs (14 atoms, 490-point k-mesh for the density of states, spin-polarised): from 2.2 min (80 k-points) to 8.9 min (288 k-points) on 16 vCPUs (AMD EPYC), summing to 40 min.", "Of these, the runs added for the analysis of the shells (methods run: r²SCAN) used 5.4 vCPU-hours.", "Of these, the runs added for the analysis of the Fermi level (methods run: r²SCAN) used 5.4 vCPU-hours.", "A calculation may also rest on runs that weren't added for it."]}}